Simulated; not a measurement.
{"formula": "TbRh3C", "space_group": "Pm-3m", "property": "orbital make-up of the electronic states", "method": {"name": "r²SCAN, with Löwdin's projections of the states", "program": "our DFT code", "known_error": "In our tests on 61 crystals, our DFT code and VASP agreed within 0.05 eV on a centre and 1 point on a share nine times in ten, but another choice of orbitals often changes a share by 10 to 60% of itself, and typically moves a centre by 0.1 eV, or by 0.3 for an early metal's d and 0.7 for a metal's p."}, "notes": ["Our DFT code projects the states on free atoms' orbitals, made orthogonal by Löwdin's method, and our own script averages over energy, so counts and shares are approximate.", "A shell's centre is the mean energy of the middle 80% of its filled states, over all its element's atoms, and its marks are the means around their 10% and 90% points. Its count includes its share of the bonds, so a formally empty shell has one too.", "Energies are from the Fermi level, and states are counted down to −12 eV, or −17 for Tb 5d and C 2p. A shell may have gaps between its marks, so its centre is a mean and needn't be a level. Weight in a distant band can pull a mark far out, and the centre too.", "Densities of states are of both spins, and are converged to about 5%, except beside narrow peaks and in dips. Those at the Fermi level are averaged over about 0.1 eV, so beside a steep edge they take in its tail.", "The rest of the states lies in shells that aren't named, such as most elements' outer s, or in no orbital, as between the atoms. Most metals' empty p shells aren't projected on, so their neighbours' counts and shares take in part of that weight.", "The d shell of Tb is wide enough to take in part of the neighbours' states, so its weight in the filled states and at the Fermi level can be too high.", "The remaining notes are on the crystal's structure and ground state.", "Tb is calculated as trivalent, with its 4f electrons held in the core, so their moment and levels are left out. Its PAW file is pslibrary's, regenerated with an added f projector that was set by agreement with VASP."], "structure": {"cell": {"a": 4.151}, "sites": [["Tb", "1a", 0, 0, 0], ["Rh", "3c", 0, 0.5, 0.5], ["C", "1b", 0.5, 0.5, 0.5]], "relaxed_in": "r²SCAN", "starting_structure": "a calculated one from the Materials Project"}, "values": {"filled_shells": {"Tb 5d": {"electrons_per_atom": 2.0, "centre_eV": -3.35, "lower_mark_eV": -5.5, "upper_mark_eV": -1.6}, "Rh 4d": {"electrons_per_atom": 8.1, "centre_eV": -2.99, "lower_mark_eV": -5.5, "upper_mark_eV": -1.1}, "C 2p": {"electrons_per_atom": 3.1, "centre_eV": -5.97, "lower_mark_eV": -7.5, "upper_mark_eV": -3.1}}, "states_at_the_fermi_level_per_eV_per_atom": 0.1, "mean_states_per_eV_per_atom_in_ranges_from_the_fermi_level": {"−1.5 to 0 eV": 0.49, "−0.3 to 0 eV": 0.12, "0 to 0.3 eV": 0.15, "0 to 1.5 eV": 0.55}, "shares_at_the_fermi_level_percent": {"Rh 4d": 74, "C 2p": 12, "Tb 5d": 3, "the rest": 12}, "states_at_the_fermi_level_per_eV_per_atom_of_its_element": {"Tb 5d": 0.015, "Rh 4d": 0.13, "C 2p": 0.059}}, "ground_state": {"method": "r²SCAN", "program": "our DFT code", "energy_above_hull_meV_per_atom": 12, "magnetic_order_without_4f_moments": "none"}, "notes_on_the_results": {"notes": ["Within 1.5 eV of the Fermi level the density of states, per eV and atom and averaged over about 0.1 eV, is highest (0.87) at the lower end of that range. Within 1.5 eV of the Fermi level it is lowest (0.083) at −0.10 eV."]}, "run_times": {"this_property": ["Our DFT code, r²SCAN single point with density of states (5 atoms, 9×9×9 k-mesh, 16×16×16 k-mesh for the density of states): 7 s on 4 vCPUs (AMD EPYC)."]}}